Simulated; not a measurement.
{"formula": "BaAg2S2", "space_group": "P-3m1", "property": "lattice thermal conductivity", "of": {"temperature_K": 600}, "method": {"name": "the phonons' Boltzmann equation with three-phonon, four-phonon and isotope scattering, and wave-like tunnelling between branches, on forces from r²SCAN", "program": "The DFT code, phono3py 4.13 and FourPhonon 1.3, with our own scripts for the force constants", "known_error": "In our tests near 300 K, some in PBEsol, crystals that were too anharmonic for this method or had imaginary modes came out at 0.3 to 4 times the measured value."}, "notes": ["Wavevectors q are in the reciprocal axes of the conventional cell.", "The remaining notes are on the crystal's structure and ground state.", "A real form can lie above another if it is made at high pressure or temperature. DFT can also misrank two forms, as r²SCAN puts rutile above anatase, and hcp Co above bcc.", "r²SCAN puts Cu's and Ag's filled d levels too high, so such a compound's gap is typically 0.6 to 1.1 eV too narrow, and can close."], "caution": "Some of these results are doubtful; see the notes after them.", "structure": {"cell": {"a": 4.385, "c": 7.241}, "sites": [["Ag", "2d", "1/3", "2/3", 0.3764], ["Ba", "1a", 0, 0, 0], ["S", "2d", "1/3", "2/3", 0.7441]], "relaxed_in": "r²SCAN", "starting_structure": "a measured one from the Crystallography Open Database"}, "values": {"conductivity_W_per_m_K": null}, "ground_state": {"method": "r²SCAN", "program": "dft", "energy_above_hull_meV_per_atom": 26, "magnetic_order": "none"}, "notes_on_the_results": {"notes": ["The conductivity isn't settled, since in displacements as large as thermal motion's at 600 K the cubic forces are 39.6% of the harmonic ones, and we trust force constants of the lattice at rest only up to 30%. The fitted force constants give no imaginary phonon.", "Its phonons' widths are on average 34.9% of their frequencies, counting none as over 100%, where we trust this perturbation theory only up to 8%. Without four-phonon scattering, whose calculated rates are unsure once they are so high, the mean width would be 16.3%. The solution itself came to 0.32 W/(m K), as a mean over directions. That and the figures below may be far off, and count as no values. In our tests, crystals that were too anharmonic mostly came out at 0.4 to 0.9 times their measured conductivities, but CuI at 4 times. The force constants were fitted to the forces in 114 randomly displaced supercells, with Born charges found by perturbation theory with r²SCAN.", "By direction, the solution came to 0.34 W/(m K) in the plane of a and b, and 0.28 along c.", "The heat capacity is 1.70 MJ/(m³ K). In displacements as large as classical thermal motion's, the cubic forces are 40% of the harmonic ones. The strongest bonds set that figure, which says little of a loosely held atom. Over all the modes, most of which carry little heat, the phonons' widths are on average 34.9% of their frequencies, and would be 16.3% without four-phonon scattering. Four-phonon collisions make 45% of the scattering of those that carry the heat.", "Half of the heat is carried by phonons below 36 cm⁻¹, and nine tenths below 174, in a spectrum that reaches 268 and whose widest gap runs from 122 to 157. Half is carried by free paths of over 1.3 nm, in modes that hold 1.4% of the heat capacity. Half is carried by phonons that are faster than 1.6 km/s, and half by those that live longer than 0.81 ps. These medians follow whichever modes still carry the heat, so more scattering can raise them.", "By frequency, in steps of 25 cm⁻¹ from zero, the shares of the heat are 33, 27, 7, 17, 6, 0, 1, 4 and 4%, with 1% above 225. By branch, counted from the lowest at each wavevector, the first 6 carry 15, 24, 21, 1, 3 and 1%, and the other 9 together 35%.", "These are the 8 modes with the largest shares of the heat on this mesh of 2,601 wavevectors, each with its number of equivalent wavevectors, its frequency, speed and lifetime, and their joint share: branch 3 at q = (1/17, 0, 0), ×6, 20 cm⁻¹, 3.7 km/s, 4.9 ps, 6.2%; branch 2 at q = (1/17, 0, 0), ×6, 11 cm⁻¹, 2.0 km/s, 12 ps, 4.4%; branch 3 at q = (0, 0, 1/9), ×2, 20 cm⁻¹, 3.9 km/s, 8.1 ps, 4.1%; branch 2 at q = (0, 1/17, 1/9), ×6, 15 cm⁻¹, 2.0 km/s, 7.6 ps, 2.4%; branch 3 at q = (0, 1/17, 1/9), ×6, 26 cm⁻¹, 3.4 km/s, 2.4 ps, 2.2%; branch 2 at q = (1/17, 0, 1/9), ×6, 15 cm⁻¹, 2.0 km/s, 6.6 ps, 2.1%; branch 3 at q = (1/17, 0, 1/9), ×6, 26 cm⁻¹, 3.3 km/s, 2.1 ps, 1.8%; branch 1 at q = (1/17, 0, 1/9), ×6, 12 cm⁻¹, 1.7 km/s, 5.2 ps, 1.2%. The modes nearest Γ also stand for the longer waves that the mesh misses, so their shares, and those of the lowest frequencies, depend on the mesh. The four-phonon rates are sampled at random, so the lifetime and share of a mode that is scattered mostly that way can be far off.", "It would be 67% higher without four-phonon scattering, the same with one isotope of each element, and the same by relaxation times, which treat every collision as resisting the flow. Tunnelling between modes gives 52% of it, or 0.17 W/(m K), which is left out of the shares of the heat above. Our own correction for the longest sound waves, which phono3py's mesh samples poorly, gives 5% of the conductivity. In grains of 100 nm, whose walls scatter every phonon, it is 0.31 W/(m K), or 97% as much. Of the heat in those grains, tunnelling aside, half is carried below 39 cm⁻¹ and nine tenths below 180, and the lowest three branches carry 58%. With the bulk crystal's tunnelling, the conductivity within such a grain is 0.33 W/(m K) along a, 0.33 along b and 0.27 along c. Tunnelling isn't calculated again for the mean values without four-phonon scattering, with one isotope of each element and in grains, but is held at 0.17 W/(m K).", "By the fitted force constants, the lowest optical mode at Γ is 52 cm⁻¹, moving the atoms mostly perpendicular to c, with 94% of its kinetic energy on Ag; and the lowest mode of the waves that double the cell, at A, is 25 cm⁻¹, moving the atoms mostly perpendicular to c, with 50% of its kinetic energy on Ag, 35% on Ba and 15% on S. Under 40 cm⁻¹ the fit can be off by tens of cm⁻¹, and can hide a weak instability.", "At 600 K its phonons are strongly damped. Heat then also shifts their frequencies, which is left out, and can change the value by a third or more.", "A separate calculation of its harmonic spectrum, by frozen waves, found no imaginary mode at its own wavevectors.", "The remaining notes are on the crystal's structure and ground state.", "The crystal lies 26 meV per atom above another structure of this formula, one from our own calculations in space group R-3."]}, "run_times": {"this_property": ["Drawing of randomly displaced supercells: 1 s on 4 vCPUs (AMD EPYC).", "r²SCAN single point, 112 runs: from 9 s (20 atoms, 2×2×2 k-mesh) to 37 s (30 atoms, 12 k-points) on 4 vCPUs (AMD EPYC), summing to 38 min.", "r²SCAN single point, 6 runs (30 atoms): from 12 s (16 k-points) to 34 s (3×3×3 k-mesh) on 16 vCPUs (AMD EPYC), summing to 2.1 min.", "r²SCAN DFPT permittivity and Born charges with their ground state (5 atoms, 240 k-points, further k-points of its own for the field's response): 22 s on 16 vCPUs (AMD EPYC).", "phono3py and FourPhonon, phonon Boltzmann transport with three-phonon scattering and randomly sampled four-phonon processes, after a fit of force constants to given forces (5 atoms, 2,601 three-phonon q-points): 2.7 min on 16 vCPUs (Intel Xeon).", "Together these used 3.9 vCPU-hours."]}}